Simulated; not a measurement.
{"formula": "Ca2Ge3O8", "space_group": "C2/m", "property": "infrared spectrum", "method": {"name": "r²SCAN, from the harmonic vibrations at Γ and the Born charges", "program": "dft", "known_error": "In our tests of r²SCAN on 200 measured infrared and Raman lines of 41 crystals, half of the frequencies were within 1.6% and nine in ten within 7%, soft ones worst, but no intensity was compared with a measurement."}, "notes": ["By symmetry, the optical modes are 10Ag + 8Bg, seen in Raman spectra alone; and 7Au + 11Bu, seen in infrared spectra alone.", "The lines are at their harmonic, transverse frequencies. Stability away from Γ wasn't calculated. Intensities are areas, averaged over directions and for a mole of the formula as it's written. A relative one has the largest as 100, and is null where symmetry forbids the line. Brackets give the direction of the field that is absorbed. Only the main shares of the kinetic energy are given. A line with no motion named may still stretch bonds.", "The remaining notes are on the crystal's structure and ground state.", "The gap in r²SCAN is typically 20 to 30% too narrow, by our tests."], "values": {"infrared_active_lines": 18, "strongest_line_cm-1": 379, "its_intensity_km_per_mol": 2358, "total_intensity_km_per_mol": 8640, "highest_polar_longitudinal_frequency_cm-1": 748, "lines": [{"frequency_cm-1": 131, "symmetry": "Bg", "relative_intensity": null, "raman_active": true, "kinetic_energy": "Ge 76%, O 23%"}, {"frequency_cm-1": 171, "symmetry": "Au (∥ b)", "relative_intensity": 2, "raman_active": false, "kinetic_energy": "Ge 58%, Ca 33%"}, {"frequency_cm-1": 182, "symmetry": "Bg", "relative_intensity": null, "raman_active": true, "kinetic_energy": "Ge 42%, O 31%, Ca 27%"}, {"frequency_cm-1": 191, "symmetry": "Bu (⊥ b)", "relative_intensity": 2, "raman_active": false, "kinetic_energy": "Ge 76%, O 17%"}, {"frequency_cm-1": 221, "symmetry": "Bu (⊥ b)", "relative_intensity": 2, "raman_active": false, "kinetic_energy": "Ca 71%, Ge 27%"}, {"frequency_cm-1": 225, "symmetry": "Ag", "relative_intensity": null, "raman_active": true, "kinetic_energy": "Ca 88%"}, {"frequency_cm-1": 234, "symmetry": "Ag", "relative_intensity": null, "raman_active": true, "kinetic_energy": "Ca 93%"}, {"frequency_cm-1": 237, "symmetry": "Au (∥ b)", "relative_intensity": 18, "raman_active": false, "kinetic_energy": "Ca 42%, Ge 37%, O 21%"}, {"frequency_cm-1": 261, "symmetry": "Bg", "relative_intensity": null, "raman_active": true, "kinetic_energy": "O 67%, Ca 30%"}, {"frequency_cm-1": 262, "symmetry": "Bu (⊥ b)", "relative_intensity": 29, "raman_active": false, "kinetic_energy": "Ca 60%, O 36%"}, {"frequency_cm-1": 283, "symmetry": "Ag", "relative_intensity": null, "raman_active": true, "kinetic_energy": "O 95%"}, {"frequency_cm-1": 322, "symmetry": "Bg", "relative_intensity": null, "raman_active": true, "kinetic_energy": "Ge 45%, Ca 39%, O 15%"}, {"frequency_cm-1": 337, "symmetry": "Bu (⊥ b)", "relative_intensity": 41, "raman_active": false, "kinetic_energy": "O 56%, Ge 40%"}, {"frequency_cm-1": 353, "symmetry": "Au (∥ b)", "relative_intensity": 0, "raman_active": false, "kinetic_energy": "O 91%"}, {"frequency_cm-1": 354, "symmetry": "Bg", "relative_intensity": null, "raman_active": true, "kinetic_energy": "O 78%, Ge 20%"}, {"frequency_cm-1": 361, "symmetry": "Ag", "relative_intensity": null, "raman_active": true, "kinetic_energy": "Ge 71%, O 20%"}, {"frequency_cm-1": 379, "symmetry": "Au (∥ b)", "relative_intensity": 100, "raman_active": false, "kinetic_energy": "O 64%, Ge 36%", "motion": "stretches Ge–O"}, {"frequency_cm-1": 387, "symmetry": "Bu (⊥ b)", "relative_intensity": 14, "raman_active": false, "kinetic_energy": "O 61%, Ge 39%"}, {"frequency_cm-1": 396, "symmetry": "Bu (⊥ b)", "relative_intensity": 12, "raman_active": false, "kinetic_energy": "O 76%, Ge 18%", "motion": "stretches Ge–O"}, {"frequency_cm-1": 418, "symmetry": "Ag", "relative_intensity": null, "raman_active": true, "kinetic_energy": "O 91%"}, {"frequency_cm-1": 429, "symmetry": "Bu (⊥ b)", "relative_intensity": 15, "raman_active": false, "kinetic_energy": "O 50%, Ge 39%"}, {"frequency_cm-1": 462, "symmetry": "Ag", "relative_intensity": null, "raman_active": true, "kinetic_energy": "O 96%"}, {"frequency_cm-1": 464, "symmetry": "Bg", "relative_intensity": null, "raman_active": true, "kinetic_energy": "O 96%", "motion": "stretches Ge–O"}, {"frequency_cm-1": 499, "symmetry": "Au (∥ b)", "relative_intensity": 7, "raman_active": false, "kinetic_energy": "O 96%", "motion": "stretches Ge–O"}, {"frequency_cm-1": 539, "symmetry": "Bg", "relative_intensity": null, "raman_active": true, "kinetic_energy": "O 95%", "motion": "stretches Ge–O"}, {"frequency_cm-1": 554, "symmetry": "Bu (⊥ b)", "relative_intensity": 51, "raman_active": false, "kinetic_energy": "O 77%, Ge 21%", "motion": "stretches Ge–O"}, {"frequency_cm-1": 556, "symmetry": "Ag", "relative_intensity": null, "raman_active": true, "kinetic_energy": "O 91%", "motion": "stretches Ge–O"}, {"frequency_cm-1": 591, "symmetry": "Au (∥ b)", "relative_intensity": 9, "raman_active": false, "kinetic_energy": "O 94%", "motion": "stretches Ge–O"}, {"frequency_cm-1": 594, "symmetry": "Bu (⊥ b)", "relative_intensity": 52, "raman_active": false, "kinetic_energy": "O 72%, Ge 28%", "motion": "stretches Ge–O"}, {"frequency_cm-1": 610, "symmetry": "Bu (⊥ b)", "relative_intensity": 7, "raman_active": false, "kinetic_energy": "O 96%", "motion": "stretches Ge–O"}, {"frequency_cm-1": 617, "symmetry": "Ag", "relative_intensity": null, "raman_active": true, "kinetic_energy": "O 99%", "motion": "stretches Ge–O"}, {"frequency_cm-1": 620, "symmetry": "Bg", "relative_intensity": null, "raman_active": true, "kinetic_energy": "O 95%", "motion": "stretches Ge–O"}, {"frequency_cm-1": 623, "symmetry": "Au (∥ b)", "relative_intensity": 2, "raman_active": false, "kinetic_energy": "O 96%", "motion": "stretches Ge–O"}, {"frequency_cm-1": 708, "symmetry": "Bu (⊥ b)", "relative_intensity": 3, "raman_active": false, "kinetic_energy": "O 98%", "motion": "stretches Ge–O"}, {"frequency_cm-1": 709, "symmetry": "Ag", "relative_intensity": null, "raman_active": true, "kinetic_energy": "O 98%", "motion": "stretches Ge–O"}, {"frequency_cm-1": 710, "symmetry": "Ag", "relative_intensity": null, "raman_active": true, "kinetic_energy": "O 100%", "motion": "stretches Ge–O"}]}, "structure": {"cell": {"a": 11.143, "b": 5.88, "c": 4.92, "beta": 110.17}, "sites": [["Ca", "4i", 0.2771, 0, 0.8354], ["Ge", "2a", 0, 0, 0], ["Ge", "4h", 0, 0.2642, 0.5], ["O", "4i", 0.0972, 0, 0.4031], ["O", "4i", 0.3948, 0, 0.5387], ["O", "8j", 0.0983, 0.2205, 0.8899]], "relaxed_in": "r²SCAN", "starting_structure": "a calculated one from the Open Quantum Materials Database"}, "ground_state": {"method": "r²SCAN", "program": "dft", "energy_above_hull_meV_per_atom": 18, "magnetic_order": "none"}, "notes_on_the_results": {"notes": ["The Born charges, as means over directions and each element's atoms, are 2.47 for Ca, 3.67 for Ge and −1.99 for O."]}, "run_times": {"this_property": ["r²SCAN DFPT Γ-point phonons, permittivity and Born charges with their ground state (13 atoms, 60 k-points, 60-point k-mesh for the density and further k-points of its own for the field's response): 46 s on 4 vCPUs (Intel Xeon 6975P-C)."]}}